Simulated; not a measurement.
{"title": "On bare rutile GeO₂(110), one Ge atom takes 2 acac", "sort": "removal by an acid", "process": "A model of a step in thermal atomic layer etching. Materials and reagents are varied systematically, so this pair needn't be a known or workable etch.", "surface": "bare rutile GeO₂(110). The reacting atom is one of the top Ge atoms, chosen for its low coordination. It starts with 5 O as neighbours.", "notation": "Each energy is that of its equation's right side less the left, so it's negative where energy is released. What isn't in square brackets is a gas. acac is acetylacetonate.", "series": [{"series": "On oxides, a metal atom takes 2 acac", "what_changes": "the surface", "here": "bare rutile GeO₂(110)"}, {"series": "On the (110) face of a rutile dioxide, a metal atom takes 2 acac", "what_changes": "the compound", "here": "GeO₂"}, {"series": "On bare rutile GeO₂(110), one Ge atom takes 2 of an anionic ligand", "what_changes": "the ligand", "here": "acac"}, {"series": "On bare rutile GeO₂(110), one Ge atom takes one acac after another", "what_changes": "their number", "here": 2}], "method": {"slab": "The slab was cut from the bulk crystal, with 4 trilayers, of which the lowest 2 are held. Its back is bare and relaxed. For this record DFT relaxed all but the 96 held atoms of the slab's 192 (Ge₆₄O₁₂₈), in a periodic cell of 13.05 by 12.44 Å at 118° (1.43 nm²) that is 32.5 Å high.", "dft": "Plane-wave PAW DFT in our DFT code, with a cutoff of 570 eV (around which the plane waves fade out), the Γ point alone, Gaussian smearing of 0.02 eV and a dipole correction. Each gas is one molecule in a box, at the same cutoff. Structures were converged on r²SCAN+rVV10's own forces, to 0.03 eV/Å unless a doubt says otherwise, by our optimiser, in which a learned potential only chooses the next point. Each energy is then a single point with a search for lower electronic states, magnetic ones included. The values in HSE06-D3(BJ), rev-vdW-DF2, RPBE and ωB97M-V are such single points on r²SCAN+rVV10's structures, and not those methods' own minima or saddles. RPBE has no dispersion term, so can put a state that dispersion binds, as it does a large adsorbed molecule, far too high. The values on a finer k-mesh are single points on the same structures.", "search": "Each changed surface was searched with the potential PET-MAD-S 1.6, learned from r²SCAN without spin, with D3(BJ) added, in 432 to 720 relaxations from random starts, short hot dynamics, ligands placed anew, hops of anions and hops of protons. Only forms in which every ligand is whole and bonded to the reacting atom, and no other metal atom has moved by over 1.6 Å, were counted. Those counts include a deeper search, from new starts and with more moves of anions, for the surface with 1 acac on its Ge atom and 1 H on its O atoms and the surface with 2 acac on its Ge atom and 2 H on its O atoms. Molecules' shapes and spins were searched with the learned potential OrbMol-v2. DFT relaxed the lowest one or few of each, and its own lowest is given. A lower form may exist."}, "known_errors": ["This sort missed our check against whether acetylacetone etches oxide powders continuously, a little or not at all, which tests only an order. Over 9 cases, the energy of an atom's whole removal from one flat face in r²SCAN+rVV10 put 7 of 20 like pairs (35%) in the measured order, where the mark was 75% and chance gives 50%. So these energies alone don't tell which oxides an acid etches. No other acid was tested. Split afterwards, 4 of 6 pairs of one valence were right, but only 3 of the other 14. The likely reason is that these energies lack the entropy of the gas that is used up, and so favour a metal that takes more ligands.", "A search with twice the effort and another seed led DFT to a form of one of the changed surfaces over 0.1 eV lower in 11 of 46 repeated cases (by up to 1.33 eV). Those repeats were made without any deeper search. On halides, slabs with 1.5 to 2.1 times the atoms changed 12 cases' energies by 0.076 eV on average (2.1% of their mean size), and by at most 0.22. VASP, on the same structures and where it found the same total moments, changed 26 cases' energies by 0.035 eV on average (1.3% of their mean size), and by at most 0.18. A finer k-mesh changed 24 cases' energies by 0.007 eV on average (0.2% of their mean size), and by at most 0.08.", "With two or more ligands on the atom, one search alone can miss a far lower form. ", "Molecules and crystals passed our check of the changes between like cases, against measured or tabulated enthalpies, which include the vibrations that these energies lack. r²SCAN+rVV10's mean errors, with their shares of the enthalpies' mean size, were 0.17 eV (5%) for 19 sublimations of halides, 0.10 eV (9%) for 13 gaseous dimers and adducts, 0.31 eV (33%) for 9 gas reactions that each exchange two to four F for Cl (half of it from InF₃ alone) and 0.33 eV (35%) for 4 reactions that form gaseous acetylacetonates. In the first two groups its values mostly lie above the enthalpies. On r²SCAN+rVV10's structures the four shares were 4, 8, 50 and 52% in HSE06-D3(BJ); 11, 10, 39 and 46% in rev-vdW-DF2; 43, 42, 41 and 53% in RPBE; 4, 5, 35 and 24% in ωB97M-V.", "Energies are electronic ones, extrapolated to no smearing, with no zero-point, thermal or entropy terms and no spin–orbit coupling. They hold for this slab and coverage, and the slab's size wasn't varied for this case.", "These are differences between minima. No barrier was calculated, nor any decomposition of the ligands, and each gas is the one written molecule, though some would condense or form larger ones."], "doubts": ["Binding on this face changes with the number of layers. On the bare slab, split water is bound about 0.1 eV (7%) more weakly than with five or six."], "values": [{"quantity": "energy to take up the last ligand from its acid", "definition": "[the surface with 1 acac on its Ge atom and 1 H on its O atoms] + Hacac → [the surface with 2 acac on its Ge atom and 2 H on its O atoms]", "eV": {"r²SCAN+rVV10": 0.1, "HSE06-D3(BJ)": 0.25, "rev-vdW-DF2": 0.08, "RPBE": 1.18, "ωB97M-V": 0.03, "r²SCAN+rVV10 on a finer k-mesh": 0.09}, "agreement": "The 4 methods with dispersion agree on the sign, and span 0.22 eV. RPBE, without dispersion, has the same sign as r²SCAN+rVV10."}], "notes": ["In the search for the surface with 2 acac on its Ge atom and 2 H on its O atoms, the learned potential met a form 2.02 eV below its own lowest, in which a ligand was no longer bonded to the reacting atom, and which DFT didn't calculate. That form was passed over, so the state may be metastable.", "With 2 acac, the Ge atom has moved 4.5 Å from its site, and is already partly removed."], "states": {"about": "All of these are r²SCAN+rVV10's, unless a key names another method. An atom's number is its place in the cell, and a bonded neighbour is any atom within about 1.3 times the sum of the covalent radii. A slab's gap and edges are those of the whole thin slab at its k-points, surface states and underside included, so they aren't the material's own. The dipole is the whole cell's, and is positive where its positive end is on top. Numbers differ from state to state. Positions are those of the reacting atom, its ligands and their bonded neighbours, or of the atoms around a vacancy, with the vacuum along +z.", "each": [{"state": "the starting surface", "formula": "Ge₆₄O₁₂₈", "bonded_neighbours_Å": {"Ge154": "O138 1.79, O175 1.87, O170 1.87, O178 1.87, O183 1.87"}, "bonds_that_tie_it_to_the_surface_Å": {"Ge154": [1.79, 1.87, 1.87, 1.87, 1.87]}, "bader_charges_e": {"Ge154": 2.53}, "gap_eV": {"r²SCAN+rVV10": 2.3, "HSE06-D3(BJ)": 3.5}, "band_edges_from_the_vacuum_eV": {"r²SCAN+rVV10": {"highest_filled": -8.28, "lowest_empty": -5.98}, "HSE06-D3(BJ)": {"highest_filled": -9.14, "lowest_empty": -5.64}}, "dipole_e_Å": 0.0, "positions_Å": "O138 6.08 6.84 14.67; Ge154 6.08 6.84 16.47; O170 6.79 8.54 16.76; O175 4.27 7.17 16.76; O178 7.89 6.50 16.76; O183 5.37 5.14 16.76"}, {"state": "the surface with 1 acac on its Ge atom and 1 H on its O atoms", "formula": "Ge₆₄C₅H₈O₁₃₀", "other_starts_relaxed_by_dft_lie_higher_by_eV": [0.27, 0.37], "bonded_neighbours_Å": {"Ge154": "O175 1.87, O183 1.88, O193 1.88, O178 1.89, O170 1.90, O138 1.94", "H207": "O191 0.97"}, "bonds_that_tie_it_to_the_surface_Å": {"Ge154": [1.87, 1.88, 1.89, 1.9, 1.94]}, "ligands'_bonds_to_metal_atoms_Å": ["acac: O193–Ge154 1.88, O199–Ge159 1.91"], "rise_from_its_starting_place_Å": 0.21, "bader_charges_e": {"Ge154": 2.61, "O193": -1.26, "O199": -1.28, "sum over the ligands": -0.61}, "gap_eV": {"r²SCAN+rVV10": 2.02, "HSE06-D3(BJ)": 2.88}, "dipole_e_Å": 0.98}, {"state": "the surface with 2 acac on its Ge atom and 2 H on its O atoms", "formula": "Ge₆₄C₁₀H₁₆O₁₃₂", "other_starts_relaxed_by_dft_lie_higher_by_eV": [0.08, 0.16, 0.37], "bonded_neighbours_Å": {"Ge154": "O186 1.76, O215 1.84, O209 1.84, O193 1.86, O199 1.86", "H207": "O170 0.98", "H208": "O183 0.99"}, "bonds_that_tie_it_to_the_surface_Å": {"Ge154": [1.76]}, "ligands'_bonds_to_metal_atoms_Å": ["acac: O193–Ge154 1.86, O199–Ge154 1.86", "acac: O209–Ge154 1.84, O215–Ge154 1.84"], "rise_from_its_starting_place_Å": 3.26, "bader_charges_e": {"Ge154": 2.56, "O193": -1.21, "O199": -1.21, "O209": -1.21, "O215": -1.2, "sum over the ligands": -0.98}, "gap_eV": {"r²SCAN+rVV10": 2.32, "HSE06-D3(BJ)": 3.51}, "band_edges_from_the_vacuum_eV": {"r²SCAN+rVV10": {"highest_filled": -6.09, "lowest_empty": -3.77}, "HSE06-D3(BJ)": {"highest_filled": -6.93, "lowest_empty": -3.42}}, "dipole_e_Å": 1.72, "positions_Å": "Ge154 7.54 4.12 19.73; O170 6.85 8.63 16.76; O183 5.35 5.03 16.70; O186 7.56 4.09 17.97; O193 9.28 3.65 20.19; C194 9.80 2.51 19.84; C195 11.28 2.50 19.81; C196 9.04 1.37 19.56; C197 7.67 1.34 19.83; C198 6.89 0.09 19.80; O199 6.99 2.39 20.16; H200 11.70 1.61 19.35; H201 11.66 2.57 20.84; H202 11.62 3.42 19.31; H203 9.55 0.45 19.29; H204 7.42 -0.74 19.32; H205 5.92 0.29 19.33; H206 6.66 -0.20 20.83; H207 6.29 7.88 16.47; H208 5.88 5.74 16.26; O209 8.13 5.81 20.16; C210 7.43 6.87 19.84; C211 8.22 8.12 19.81; C212 6.06 6.84 19.60; C213 5.30 5.71 19.87; C214 3.82 5.71 19.85; O215 5.82 4.55 20.20; H216 8.45 8.41 20.84; H217 7.69 8.94 19.33; H218 9.18 7.92 19.33; H219 5.56 7.74 19.27; H220 3.41 6.62 19.41; H221 3.46 5.60 20.87; H222 3.48 4.82 19.31"}, {"state": "Hacac", "formula": "C₅H₈O₂", "bonded_neighbours_Å": {"H1": "O8 1.03"}, "bader_charges_e": {"H1": 0.65, "O8": -1.2}}]}, "run_times": ["r²SCAN+rVV10 relaxation in our DFT code, with the learned potential PET-MAD choosing the steps, 8 runs (192 to 222 atoms): 78 to 218 s each on 16 vCPUs (AMD EPYC, Intel Xeon).", "r²SCAN+rVV10 single point in our DFT code, with a search for lower electronic states, 11 runs (192 to 222 atoms): 128 to 826 s each on 16 vCPUs (AMD EPYC, AMD EPYC 9755, Intel Xeon, Intel Xeon 6975P-C).", "search for low forms with the learned potential PET-MAD and D3(BJ), 7 runs (192 to 222 atoms): 3,340 to 8,402 s each on 16 vCPUs (AMD EPYC, Intel Xeon).", "rev-vdW-DF2 single point in our DFT code, with a search for lower electronic states, 3 runs (192 to 222 atoms): 152 to 200 s each on 16 vCPUs (AMD EPYC 9755, Intel Xeon).", "RPBE single point in our DFT code, with a search for lower electronic states, 3 runs (192 to 222 atoms): 97 to 149 s each on 16 vCPUs (AMD EPYC, AMD EPYC 9755).", "HSE06-D3(BJ) single point in our DFT code, with a search for lower electronic states, 3 runs (192 to 222 atoms): 20 to 33 s each on one H100.", "ωB97M-V single point in our DFT code, with a search for lower electronic states, 3 runs (192 to 222 atoms): 46 to 71 s each on one H100.", "search for a molecule's low forms with the learned potential OrbMol-v2 (15 atoms): 105 s on 8 vCPUs (AMD EPYC).", "r²SCAN+rVV10 relaxation of a molecule in our DFT code, with the learned potential OrbMol-v2 choosing the steps (15 atoms): 28 s on 16 vCPUs (AMD EPYC).", "r²SCAN+rVV10 single point of a molecule in our DFT code, with a search for lower electronic states, 2 runs (15 atoms): 47 to 48 s each on 8 vCPUs (AMD EPYC).", "rev-vdW-DF2 single point of a molecule in our DFT code, with a search for lower electronic states (15 atoms): 30 s on 8 vCPUs (AMD EPYC).", "RPBE single point of a molecule in our DFT code, with a search for lower electronic states (15 atoms): 18 s on 8 vCPUs (AMD EPYC).", "HSE06-D3(BJ) single point of a molecule in our DFT code, with a search for lower electronic states (15 atoms): 13 s on one H200.", "ωB97M-V single point of a molecule in our DFT code, with a search for lower electronic states (15 atoms): 21 s on one H200."]}